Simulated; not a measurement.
{"material": "amorphous Fe₆₃B₁₄Co₁₃Ti₁₀", "nominal_atomic_percent": {"B": 14.0, "Co": 13.0, "Fe": 63.0, "Ti": 10.0}, "how_its_cells_were_made": "The learned potential PET-OMat-S 1.0 cooled 4 melts of about 100 atoms (starting temperature 2600 to 2800 K) at 72 to 78 K/ps, with its pressure corrected to DFT's, to 45% of their starting temperature, and then to 300 K in a few ps. VASP, in r²SCAN at one k-point, with collinear spin from a ferromagnetic start, then relaxed each glass's atoms and volume at 0 K. So fast a quench leaves more disorder than a real glass has, and the composition may really crystallise or unmix.", "cell": "Number 1 of 4. One cell's values scatter about the glass's.", "atoms_in_the_cell": {"B": 13, "Co": 13, "Fe": 62, "Ti": 10}, "structure": {"method": "A learned potential's quench, relaxed in r²SCAN by VASP.", "cubic_cell_side_angstrom": 10.363, "positions_angstrom": {"B": [[4.02, 7.92, 1.44], [3.24, 1.9, 5.5], [8.43, 9.62, 9.82], [7.66, 2.92, 6.43], [9.54, 3.48, 9.31], [1.37, 6.9, 6.39], [0.69, 10.26, 3.96], [4.44, 4.61, 2.62], [9.99, 4.51, 8.0], [5.56, 8.24, 7.96], [6.42, 3.1, 9.74], [1.97, 5.87, 0.87], [8.22, 9.28, 2.78]], "Co": [[7.11, 7.73, 9.62], [0.44, 4.55, 0.11], [8.34, 3.67, 0.64], [2.85, 6.48, 5.06], [4.95, 5.07, 4.65], [4.76, 9.3, 2.61], [3.08, 9.7, 0.78], [0.71, 4.9, 6.37], [2.61, 5.45, 3.07], [1.52, 2.58, 6.21], [4.18, 5.96, 1.08], [3.97, 8.71, 4.83], [8.49, 5.97, 1.14]], "Fe": [[6.56, 2.05, 1.15], [1.22, 0.73, 1.78], [8.75, 8.37, 0.95], [2.18, 7.62, 2.34], [3.33, 3.44, 4.18], [5.32, 10.22, 6.59], [8.91, 0.54, 1.35], [0.95, 4.08, 4.21], [0.3, 7.15, 0.51], [4.75, 3.63, 8.63], [4.65, 6.46, 8.64], [7.49, 8.61, 6.8], [8.68, 7.23, 3.17], [0.36, 6.54, 4.41], [7.9, 2.64, 2.89], [7.04, 3.96, 4.72], [4.53, 0.74, 4.36], [5.02, 8.49, 10.15], [3.56, 1.88, 7.58], [7.26, 6.48, 4.95], [9.51, 10.21, 8.12], [6.66, 0.41, 2.85], [6.33, 5.32, 10.07], [1.33, 0.92, 8.1], [0.36, 5.52, 2.23], [4.78, 3.56, 0.73], [5.04, 2.82, 5.87], [5.28, 7.15, 6.09], [9.64, 2.44, 7.46], [6.69, 9.91, 8.56], [8.11, 0.65, 6.52], [5.18, 1.23, 9.71], [2.69, 7.57, 10.08], [9.35, 2.69, 5.02], [3.21, 7.81, 7.08], [4.66, 6.92, 3.37], [1.46, 3.43, 8.47], [7.71, 3.92, 8.38], [8.96, 5.72, 9.28], [6.57, 5.03, 2.42], [0.07, 8.89, 2.58], [3.06, 4.79, 9.74], [8.89, 4.83, 3.53], [1.49, 8.56, 5.07], [6.07, 4.72, 6.81], [9.14, 0.63, 3.77], [2.68, 1.66, 10.02], [2.67, 0.03, 6.11], [6.7, 9.97, 0.66], [9.3, 7.98, 8.8], [1.05, 8.82, 7.51], [1.68, 1.71, 3.99], [7.25, 6.46, 7.69], [2.56, 9.82, 3.29], [6.82, 1.53, 4.9], [9.64, 7.01, 6.7], [0.24, 0.55, 5.93], [6.34, 1.99, 7.68], [0.25, 1.92, 10.18], [5.45, 2.86, 3.22], [6.52, 8.95, 4.47], [8.7, 4.79, 6.28]], "Ti": [[1.22, 6.23, 8.61], [3.48, 9.78, 8.64], [6.5, 7.63, 1.9], [3.31, 4.81, 6.82], [2.33, 3.53, 1.57], [10.16, 2.82, 2.3], [4.08, 1.22, 1.9], [9.26, 8.87, 5.07], [0.7, 9.6, 10.12], [8.11, 1.52, 9.47]]}}, "density": {"method": "The volume that VASP's r²SCAN gave after the learned potential's quench.", "known_error": "Against 31 measured amorphous metals it was 3% high on average, and its root-mean-square error in a change was 9%.", "g_per_cm3": 7.23}}